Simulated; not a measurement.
{"material": "amorphous Si₆₅Y₂₇Al₈ oxynitride with 20% N", "nominal_atomic_percent": {"Al": 3.01, "N": 12.48, "O": 49.91, "Si": 24.44, "Y": 10.15}, "how_its_cells_were_made": "The learned potential PET-MAD-S 1.6 cooled 6 melts of about 101 atoms (starting temperature 4000 to 4200 K) at 88 to 92 K/ps, with its pressure corrected to DFT's, to 45% of their starting temperature, and then to 300 K in a few ps. VASP, in r²SCAN+rVV10 without spin, then relaxed each glass's atoms and volume at 0 K. Springs kept the hot anions from pairing. So fast a quench leaves more disorder than a real glass has, and the composition may really crystallise or unmix.", "cell": "Number 1 of 6. One cell's values scatter about the glass's.", "atoms_in_the_cell": {"Al": 3, "N": 13, "O": 50, "Si": 25, "Y": 10}, "structure": {"method": "A learned potential's quench, last relaxed in r²SCAN+rVV10 by our DFT code.", "cubic_cell_side_angstrom": 10.906, "positions_angstrom": {"Al": [[4.6, 0.37, 0.01], [7.34, 0.31, 2.77], [10.19, 2.88, 9.1]], "N": [[5.55, 10.89, 1.58], [6.02, 4.36, 10.25], [0.01, 6.8, 3.41], [3.27, 2.46, 6.4], [3.61, 4.27, 8.85], [4.53, 4.68, 5.99], [9.21, 0.91, 2.07], [9.55, 8.33, 5.32], [5.95, 2.18, 5.44], [10.23, 1.07, 4.76], [3.27, 8.94, 3.49], [6.48, 9.18, 8.23], [8.46, 0.55, 10.39]], "O": [[10.43, 9.63, 3.07], [8.47, 7.38, 7.53], [6.83, 2.05, 2.95], [7.05, 10.45, 4.39], [1.64, 4.77, 2.28], [1.08, 9.08, 5.06], [3.31, 8.29, 6.26], [4.37, 0.31, 7.34], [0.64, 4.02, 8.46], [7.86, 3.03, 0.6], [8.26, 5.64, 10.76], [6.18, 4.39, 3.84], [0.05, 3.81, 4.09], [1.09, 0.87, 2.74], [7.73, 9.53, 1.98], [10.17, 1.26, 8.35], [9.09, 9.91, 8.13], [6.1, 8.59, 0.01], [10.47, 3.19, 6.43], [0.4, 0.2, 0.1], [1.92, 2.03, 9.47], [3.0, 10.85, 5.14], [2.96, 3.87, 4.1], [1.7, 0.18, 7.33], [1.91, 4.22, 10.81], [10.26, 2.63, 10.87], [9.82, 7.41, 0.97], [0.17, 8.05, 7.5], [5.64, 8.21, 2.58], [9.93, 4.99, 2.04], [4.65, 7.34, 9.19], [4.29, 9.98, 9.75], [3.34, 2.48, 2.08], [8.64, 3.7, 9.03], [3.47, 7.37, 1.32], [7.71, 1.08, 7.63], [4.23, 6.33, 3.77], [5.68, 2.88, 7.95], [2.95, 0.35, 0.61], [2.08, 6.68, 8.84], [8.45, 3.24, 4.69], [8.1, 6.79, 2.92], [6.23, 6.73, 5.36], [10.47, 6.43, 9.49], [0.73, 8.77, 9.93], [8.56, 8.23, 9.95], [1.79, 4.88, 6.27], [10.29, 5.78, 6.57], [4.24, 4.73, 1.66], [4.84, 2.05, 10.35]], "Si": [[5.37, 5.57, 4.69], [10.48, 0.47, 3.18], [9.52, 6.54, 2.33], [7.69, 4.19, 10.25], [9.84, 7.34, 6.66], [9.97, 2.75, 4.92], [2.98, 3.94, 5.66], [4.07, 7.66, 2.77], [9.25, 6.83, 10.45], [5.0, 2.99, 6.51], [0.32, 4.52, 6.9], [8.98, 1.76, 0.56], [3.05, 0.77, 6.61], [6.89, 2.95, 4.32], [10.79, 8.37, 4.15], [2.15, 3.62, 9.34], [3.07, 4.03, 2.51], [8.71, 0.57, 8.74], [5.0, 3.38, 9.32], [0.71, 7.49, 8.98], [8.02, 8.66, 8.44], [2.76, 9.16, 5.04], [5.37, 8.78, 9.45], [0.28, 5.06, 3.09], [6.2, 9.3, 1.44]], "Y": [[3.75, 6.54, 7.41], [7.36, 8.23, 4.25], [9.75, 9.78, 0.57], [10.65, 10.57, 6.53], [3.59, 5.91, 10.72], [1.93, 10.6, 9.62], [3.29, 0.22, 2.78], [1.37, 2.04, 0.8], [6.3, 0.1, 6.48], [5.67, 3.08, 1.34]]}}, "density": {"method": "The volume that VASP's r²SCAN+rVV10 gave after the learned potential's quench.", "known_error": "It was 4% from the measured density (root mean square) in 45 oxide glasses and dense films.", "g_per_cm3": 3.4}, "thermal_conductivity": {"method": "Calculated by the harmonic theory of Allen and Feldman, in r²SCAN+rVV10 without spin, by our plane-wave PAW DFT code. That relaxed the cell's atoms again at its volume, to 0.003 eV/Å, and found its force constants by perturbation theory, at 500 eV and Γ. They were interpolated to 4×4×4 wavevectors, with the long-ranged forces of the Born charges. A mode's diffusivity sums its couplings to the others by the heat flux, and we gave that sum's delta function a Gaussian's standard deviation of 1.4 meV, which is four spacings of the lower half of the modes. The modes have Bose–Einstein statistics, and the structure is frozen at every temperature. Anharmonicity, the long free paths of sound waves, any electrons' heat and a film's interfaces are left out.", "known_error": "It usually reads low, and it failed its check on films. For about 55 bulk oxide glasses at room temperature, it gave a median 0.8 of the measured value, and 0.65 to 1.1 for eight in ten. About a quarter of those were measured as diffusivities, which we multiplied by our own heat capacities. For 19 oxide and nitride films the median was 0.8 too, but that range was 0.5 to 1.6, and it predicted the changes between one laboratory's films no better than assuming none. In–Zn and In–Ga–Zn oxides read 0.45 to 0.75, and no oxide of Hf or Zr could be checked. Other temperatures are nearly unchecked, and the cold values can be much lower still, as Si₃N₄'s was at 100 K.", "at_300_k_w_per_m_k": 0.842, "along_x_y_and_z_at_300_k_w_per_m_k": [0.824, 0.875, 0.825], "by_temperature_w_per_m_k": {"100 K": 0.402, "150 K": 0.569, "200 K": 0.689, "250 K": 0.776, "300 K": 0.842, "400 K": 0.93, "500 K": 0.984, "600 K": 1.02}}, "dielectric_response": {"method": "Perturbation theory in r²SCAN+rVV10 by our DFT code, on a shifted 2×2×2 mesh, with the ions' part from the harmonic modes at Γ. One soft mode can dominate that part in a cell.", "known_error": "These weren't themselves checked against measurements. In 356 oxide cells both constants were a median 2% above those of a method in VASP, whose static constant erred by about 25% against measured oxides. That one was 1.6 to 1.8 times too high for five of nine films with much La or Zr, and only 0.4 to 0.6 of the four highest measured constants, those of Nb₂O₅, SrTa₂O₆, LaLuO₃ and a bismuth borate.", "electronic_dielectric_constant": 3.09, "static_dielectric_constant": 8.26, "mean_born_charges_e": {"Al": 2.77, "N": -2.22, "O": -1.93, "Si": 3.24, "Y": 3.62}}, "run_times": ["r²SCAN+rVV10 relaxation, perturbation theory with a field and Allen–Feldman sums in our DFT code (101 atoms): 425 s on 16 vCPUs (AMD EPYC)."]}